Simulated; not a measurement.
{"formula": "Al(OH)2Cl·2H2O", "space_group": "C2/c", "property": "dielectric response", "method": {"name": "r²SCAN perturbation theory for the field, and r²SCAN+rVV10 finite displacements for the vibrations, at 0 K", "program": "dft"}, "notes": ["Harmonic stretches of bonds to H lie several per cent above the real ones.", "Any group that turns in the real crystal, and would add to the static permittivity, is held here in one orientation.", "The indices and the reflectance, at normal incidence, hold well below the gap and above the vibrations, and the polarisability is by Clausius and Mossotti's relation. A single permittivity is a mean over directions, and the single index and the reflectance follow from the mean electronic permittivity. The principal indices are listed lowest first, and the birefringence is their spread.", "Tensors have x along a and y in the plane of a and b, and a Born tensor is that of the atom at its site's listed position, with a row for each direction of the field. An element's sites are numbered in the structure's order.", "The listed frequencies are harmonic, at Γ and transverse, with each degenerate set given once. Stability away from Γ wasn't calculated.", "The remaining notes are on the crystal's structure and ground state.", "The gap in r²SCAN+rVV10 is typically 20 to 30% too narrow, by our tests."], "caution": "Some of these results are doubtful; see the notes after them.", "structure": {"cell": {"a": 8.731, "b": 13.146, "c": 5.123, "beta": 124.44}, "sites": [["Al", "4e", 0, 0.0506, 0.25], ["O", "8f", 0.1399, 0.0399, 0.6851], ["O", "8f", 0.1503, 0.1642, 0.2705], ["H", "8f", 0.0906, 0.2166, 0.1055], ["H", "8f", 0.2492, 0.0769, 0.8429], ["H", "8f", 0.268, 0.1502, 0.2961], ["Cl", "4e", 0, 0.6648, 0.25]], "relaxed_in": "r²SCAN+rVV10", "starting_structure": "a measured one from the Crystallography Open Database"}, "values": {"static_permittivity": 4.82, "electronic_permittivity": 2.31, "ionic_permittivity": 2.52, "refractive_index": 1.52, "principal_refractive_indices": [1.502, 1.507, 1.545], "birefringence": 0.043, "reflectance_below_the_gap": 0.042, "electronic_polarisability_Å3_per_formula_unit": 8.77, "static_permittivity_tensor": [[5.02, 0, -0.18], [0, 5.16, 0], [-0.18, 0, 4.3]], "electronic_permittivity_tensor": [[2.37, 0, 0.04], [0, 2.26, 0], [0.04, 0, 2.29]], "born_charges_e": [{"site": "Al", "mean": 2.87, "tensor": [[2.86, 0, -0.22], [0, 2.9, 0], [-0.33, 0, 2.86]]}, {"site": "O1", "mean": -1.42, "tensor": [[-1.32, -0.23, 0], [-0.26, -1.32, -0.07], [0.01, -0.06, -1.61]]}, {"site": "O2", "mean": -1.14, "tensor": [[-1.31, -0.15, -0.06], [-0.17, -1.2, 0.16], [-0.01, 0.2, -0.92]]}, {"site": "H1", "mean": 0.59, "tensor": [[0.3, 0.01, -0.01], [-0.01, 0.75, -0.4], [0.01, -0.4, 0.71]]}, {"site": "H2", "mean": 0.53, "tensor": [[0.45, 0.14, 0.18], [0.14, 0.49, 0.23], [0.18, 0.22, 0.65]]}, {"site": "H3", "mean": 0.6, "tensor": [[1.12, -0.02, 0.03], [0.07, 0.34, 0.06], [0.04, 0.05, 0.33]]}, {"site": "Cl", "mean": -1.19, "tensor": [[-1.35, 0, -0.09], [0, -1.04, 0], [-0.12, 0, -1.17]]}], "infrared_active_frequencies_cm-1": [106, 117, 126, 181, 194, 228, 290, 316, 317, 392, 415, 432, 463, 504, 535, 559, 564, 595, 626, 646, 691, 774, 794, 948, 974, 1636, 1655, 3426, 3456, 3484, 3547, 3720, 3742], "permittivity_that_each_adds": [0.01, 0.16, 0.34, 0.5, 0.14, 0.03, 0.11, 0.17, 0.13, 0.0, 0.02, 0.01, 0.14, 0.02, 0.08, 0.14, 0.0, 0.1, 0.15, 0.06, 0.01, 0.0, 0.02, 0.05, 0.01, 0.02, 0.01, 0.01, 0.01, 0.03, 0.0, 0.01, 0.0], "other_optical_frequencies_cm-1": [11, 99, 129, 137, 201, 210, 231, 232, 265, 277, 331, 381, 391, 423, 433, 436, 503, 505, 527, 571, 634, 668, 705, 720, 728, 756, 937, 956, 1655, 1668, 3433, 3450, 3488, 3522, 3712, 3745], "highest_polar_longitudinal_frequency_cm-1": 3758}, "ground_state": {"method": "r²SCAN+rVV10", "program": "dft", "energy_above_hull_meV_per_atom": 8, "magnetic_order": "none"}, "notes_on_the_results": {"notes": ["Of the 2.52 that the ions add to the mean permittivity, 0.50 comes from the vibration at 181 cm⁻¹ (kinetic energy 41% O, 39% Cl and 16% Al) and 0.34 from that at 126 cm⁻¹ (70% Cl, 19% O and 10% Al). The lowest vibration that adds 0.1 or more is at 117 cm⁻¹ (63% Cl and 27% O), and adds 0.16. The polar vibrations' mean frequency, weighted by what each adds and taken over inverse squares, is 206 cm⁻¹.", "The lowest optical vibration's kinetic energy is 47% Cl and 44% O, and the highest one's 94% H.", "The lowest frequency is too near zero to tell whether the crystal would distort, since for such a vibration a real one under 20 cm⁻¹ can't be told from an imaginary one.", "The structure's symmetry forbids piezoelectricity."], "on_the_method": {"known_error": "In our tests against measurements, in r²SCAN, electronic permittivities of main-group and closed-shell compounds were typically 4% too high (65 crystals), and static ones under 20 were 4% off (85, mostly measured at room temperature), but no tested crystal was molecular or hydrogen-bonded."}}, "run_times": {"this_property": ["r²SCAN+rVV10 finite-difference Γ-point phonons with their ground state (24 atoms, 45 k-points): 77 s on 16 vCPUs (AMD EPYC).", "r²SCAN DFPT permittivity and Born charges with their ground state (24 atoms, 45 k-points, further k-points of its own for the field's response): 12 s on 16 vCPUs (AMD EPYC).", "Together these used 24 vCPU-minutes."]}}